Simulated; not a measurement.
{"formula": "Ca3AuZn", "space_group": "C2/m", "property": "orbital make-up of the electronic states", "method": {"name": "r²SCAN, with Löwdin's projections of the states", "program": "our DFT code", "known_error": "In our tests on 61 crystals, our DFT code and VASP agreed within 0.05 eV on a centre and 1 point on a share nine times in ten, but another choice of orbitals often changes a share by 10 to 60% of itself, and typically moves a centre by 0.1 eV, or by 0.3 for an early metal's d and 0.7 for a metal's p."}, "notes": ["Our DFT code projects the states on free atoms' orbitals, made orthogonal by Löwdin's method, and our own script averages over energy, so counts and shares are approximate.", "A shell's centre is the mean energy of the middle 80% of its filled states, over all its element's atoms, and its marks are the means around their 10% and 90% points. Its count includes its share of the bonds, so a formally empty shell has one too.", "In our tests against measurement (in arXiv:1505.05245 and arXiv:2007.11150), r²SCAN put the d states of Zn and Cd 1.6 to 3.2 eV too high.", "Energies are from the Fermi level, and states are counted down to −12 eV, or −17 for Zn 3d. A shell may have gaps between its marks, so its centre is a mean and needn't be a level. Weight in a distant band can pull a mark far out, and the centre too.", "Densities of states are of both spins, and are converged to about 5%, except beside narrow peaks and in dips. Those at the Fermi level are averaged over about 0.1 eV, so beside a steep edge they take in its tail.", "The empty d shell of Ca is projected on for the shares, and not for the counts.", "The d shell of Ca is wide enough to take in part of the neighbours' states, so its weight at the Fermi level can be too high.", "These states are calculated without spin–orbit coupling, which would split Au 5d."], "caution": "Some of these results are doubtful; see the notes after them.", "values": {"filled_shells": {"Au 5d": {"electrons_per_atom": 9.9, "centre_eV": -4.84, "lower_mark_eV": -5.3, "upper_mark_eV": -4.4}, "Zn 3d": {"electrons_per_atom": 10.0, "centre_eV": -7.46, "lower_mark_eV": -7.8, "upper_mark_eV": -7.1}}, "states_at_the_fermi_level_per_eV_per_atom": 0.68, "mean_states_per_eV_per_atom_in_ranges_from_the_fermi_level": {"−1.5 to 0 eV": 0.49, "−0.3 to 0 eV": 0.63, "0 to 0.3 eV": 0.8, "0 to 1.5 eV": 0.83}, "shares_at_the_fermi_level_percent": {"Ca 3d": 54, "Au 5d": 1, "the rest": 45}, "states_at_the_fermi_level_per_eV_per_atom_of_its_element": {"Ca 3d": 0.62, "Au 5d": 0.03, "Zn 3d": 0.006}}, "structure": {"cell": {"a": 21.094, "b": 4.122, "c": 6.811, "beta": 98}, "sites": [["Ca", "4i", 0.0104, 0, 0.2442], ["Ca", "4i", 0.1808, 0, 0.1083], ["Ca", "4i", 0.3651, 0, 0.3845], ["Au", "4i", 0.4262, 0, 0.9973], ["Zn", "4i", 0.2412, 0, 0.5998]], "relaxed_in": "r²SCAN", "starting_structure": "a calculated one from the Alexandria database"}, "ground_state": {"method": "r²SCAN", "program": "our DFT code", "energy_above_hull_meV_per_atom": 68, "magnetic_order": "none"}, "notes_on_the_results": {"notes": ["Within 1.5 eV of the Fermi level the density of states, per eV and atom and averaged over about 0.1 eV, is highest (0.90) at +0.35 eV. Within 1.5 eV of the Fermi level it is lowest (0.36) at −1.20 eV.", "The rest of the states lies in shells that aren't named, such as most elements' outer s, or in no orbital, as between the atoms. At the Fermi level it is so large that the named shells are a poor description. Most metals' empty p shells aren't projected on, so their neighbours' counts and shares take in part of that weight."]}, "run_times": {"this_property": ["Our DFT code, r²SCAN single point with density of states, 2 runs (10 atoms, 486 k-points, 2,560-point k-mesh for the density of states): 80 to 82 s each on 16 vCPUs (AMD EPYC).", "Of these, the runs added for the analysis of the shells (methods run: r²SCAN) used 22 vCPU-minutes.", "Of these, the runs added for the analysis of the Fermi level (methods run: r²SCAN) used 21 vCPU-minutes.", "A calculation may also rest on runs that weren't added for it."]}}